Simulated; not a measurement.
{"material": "amorphous Sn₆₃Al₃₇ oxide", "family": "amorphous oxide semiconductors", "design": {"base": "Sn", "second": "Al", "second_percent": 37, "third": null, "third_percent": 0, "fourth": null, "fourth_percent": 0}, "nominal_atomic_percent": {"Al": 13.14, "O": 64.48, "Sn": 22.38}, "method": "One cell of this glass, which learned potentials quenched from the melt and DFT then relaxed. One cell's values scatter about the glass's. Springs kept the hot anions from pairing. So fast a quench leaves more disorder than a real glass has, and the composition may really crystallise or unmix. VASP then calculated the cells in r²SCAN+rVV10 at one k-point, without spin. A cell counts as relaxed if no force is over 0.15 eV/Å. A learned potential proposes how the ions follow a strain or a field, and directions in which it slides are pinned. That can leave one cell's modulus a fifth too high. The moduli are Voigt's averages, an upper bound. Neighbours are counted within 1.32 times the cation's usual distance to its three nearest anions, and their means are over the cations. The mean bond length averages each kind of bond's median. The formation energy is from the elements' crystals and molecules, whose runs had their own cutoff and k-meshes, with no correction. The electrons' responses are plain r²SCAN's. The spectrum is of independent electrons on a finer mesh, with the empty bands raised by HSE06's shift. Tauc's line is fitted where α is 30,000 to 200,000 per cm, and no gap is given where it ends well below the cells' lowest transitions. The index is at 633 nm, from ε∞ in a finite field, with that spectrum's dispersion.", "check_against_measurements": {"summary": "Against measurements on dense films and bulk glasses of oxides and oxynitrides, this method's mean error, and its root-mean-square error in a change, were: density 1% low and 5% (45 cases); Young's modulus 18% low and 21% (29 cases); index 1% high and 3% (34 cases); dielectric constant κ 3% low and 37% (76 cases); Tauc gap 13% low and 23% (31 cases, and 1 with no value). Over amorphous materials of all sorts, they were 1% high and 2% for 50 bond lengths, and 1% high and 13% for 53 coordination numbers. No formation energy or thermal conductivity was compared.", "properties": {"density": {"bar": "met", "least_change_taken_as_resolved": "12%"}, "Young's modulus": {"bar": "missed, with an error in a change of 21% (23% among films), against a bar of 11% and 64% for predicting no change", "least_change_taken_as_resolved": "26%"}, "refractive index": {"bar": "missed, with an error in a change of 4.1% among films, against a bar of 3.5% and 19% for predicting no change", "least_change_taken_as_resolved": "7%"}, "dielectric constant κ": {"bar": "missed, with an error in a change of 37% (45% among films), against a bar of 15% and 90% for predicting no change", "least_change_taken_as_resolved": "57%"}, "mean bond length": {"bar": "missed, with an error in a change of 2.7% among films, against a bar of 2% and 22% for predicting no change", "least_change_taken_as_resolved": "4%"}, "mean coordination number": {"bar": "missed, with an error in a change of 13% (15% among films), against a bar of 10% and 69% for predicting no change", "least_change_taken_as_resolved": "17%"}}}, "atoms_in_the_cell": {"Al": 12, "O": 62, "Sn": 22}, "density_g_per_cm3": 5.698, "youngs_modulus_gpa": 133.948, "mean_coordination": 5.559, "mean_bond_length_angstrom": 1.989, "formation_energy_ev_per_atom": -2.21, "static_dielectric_constant": 12.724, "refractive_index": 1.956, "tauc_gap_ev": 2.74, "bulk_modulus_gpa": 128.518, "shear_modulus_gpa": 50.497, "electronic_dielectric_constant": 3.679, "hse06_gap_between_levels_at_gamma_ev": 2.334, "failures": [], "structure_from_the_learned_potential": {"cubic_cell_side_angstrom": 10.464, "positions_angstrom": {"Al": [[0.341, 3.766, 2.81], [3.736, 5.392, 9.713], [1.825, 7.521, 3.789], [3.842, 6.581, 5.729], [2.081, 5.356, 1.509], [7.992, 1.367, 5.953], [2.87, 4.18, 6.623], [7.854, 7.154, 1.742], [9.563, 9.419, 0.696], [6.818, 10.126, 10.394], [6.309, 6.461, 9.95], [5.262, 3.361, 5.444]], "O": [[8.099, 7.706, 5.047], [9.252, 2.154, 4.933], [5.163, 2.459, 0.965], [2.17, 4.087, 2.894], [4.52, 1.92, 9.033], [5.628, 6.974, 6.115], [8.818, 3.389, 2.631], [9.952, 7.752, 7.165], [9.125, 1.816, 7.385], [6.181, 7.438, 1.025], [10.406, 7.975, 10.309], [2.924, 3.907, 0.45], [0.4, 1.997, 2.455], [7.239, 0.9, 3.927], [5.902, 0.042, 1.465], [8.698, 0.636, 0.991], [1.448, 1.75, 7.869], [10.114, 10.413, 9.453], [10.377, 4.859, 4.166], [8.803, 8.523, 2.007], [8.198, 6.202, 0.187], [8.802, 5.243, 6.139], [3.58, 8.749, 1.366], [0.321, 4.814, 1.342], [6.377, 1.982, 6.203], [1.817, 1.269, 4.847], [3.43, 0.967, 2.383], [2.215, 9.248, 3.876], [1.523, 6.936, 2.22], [5.45, 4.914, 10.236], [3.505, 7.026, 4.057], [4.542, 0.222, 5.193], [4.676, 6.856, 9.057], [10.053, 10.273, 3.853], [10.023, 5.63, 8.613], [7.043, 1.156, 9.368], [5.018, 2.692, 3.753], [8.04, 8.966, 9.917], [7.409, 5.995, 2.925], [4.053, 5.59, 1.932], [3.266, 10.447, 7.58], [3.033, 4.323, 8.426], [7.227, 6.771, 8.384], [5.638, 8.89, 3.659], [2.252, 5.955, 6.457], [3.853, 2.619, 6.388], [6.712, 4.371, 5.115], [5.757, 9.594, 7.235], [1.082, 3.837, 6.387], [0.747, 10.058, 6.546], [8.081, 3.376, 10.042], [2.336, 0.943, 10.198], [2.358, 6.251, 10.41], [6.16, 4.026, 7.81], [5.132, 9.732, 9.706], [0.86, 9.741, 1.366], [3.406, 8.229, 6.424], [0.506, 7.42, 4.907], [8.102, 10.07, 6.099], [0.141, 2.95, 9.838], [2.373, 8.724, 9.179], [4.234, 4.841, 5.638]], "Sn": [[4.169, 0.562, 0.472], [9.036, 1.633, 9.435], [1.441, 0.39, 2.94], [6.512, 8.754, 5.523], [8.909, 1.348, 2.925], [5.352, 0.603, 3.366], [2.682, 10.003, 5.652], [0.253, 5.836, 6.309], [9.569, 4.688, 10.289], [4.031, 3.552, 2.253], [8.376, 4.775, 4.076], [1.82, 8.09, 0.578], [1.383, 10.325, 8.557], [9.076, 7.458, 8.922], [2.141, 2.822, 9.426], [6.09, 3.102, 9.63], [9.669, 8.913, 5.415], [0.384, 1.991, 6.161], [4.718, 7.471, 2.437], [4.918, 1.105, 7.204], [6.916, 5.533, 6.8], [4.238, 8.609, 8.252]]}}, "structure_relaxed_by_dft": {"cubic_cell_side_angstrom": 10.46, "positions_angstrom": {"Al": [[0.341, 3.772, 2.808], [3.734, 5.386, 9.698], [1.828, 7.517, 3.799], [3.847, 6.582, 5.73], [2.092, 5.353, 1.51], [7.983, 1.376, 5.93], [2.873, 4.182, 6.623], [7.844, 7.155, 1.74], [9.554, 9.423, 0.689], [6.811, 10.122, 10.385], [6.305, 6.445, 9.948], [5.255, 3.355, 5.428]], "O": [[8.102, 7.694, 5.055], [9.248, 2.168, 4.923], [5.154, 2.43, 0.971], [2.171, 4.072, 2.891], [4.49, 1.936, 9.028], [5.626, 6.976, 6.129], [8.806, 3.406, 2.62], [9.945, 7.759, 7.169], [9.115, 1.819, 7.373], [6.172, 7.432, 1.018], [10.402, 7.98, 10.296], [2.925, 3.906, 0.446], [0.394, 2.004, 2.455], [7.239, 0.927, 3.931], [5.905, 0.027, 1.472], [8.697, 0.646, 0.977], [1.448, 1.74, 7.862], [10.106, 10.409, 9.441], [10.374, 4.862, 4.162], [8.788, 8.53, 1.998], [8.194, 6.188, 0.195], [8.799, 5.243, 6.146], [3.583, 8.768, 1.351], [0.331, 4.82, 1.342], [6.366, 1.986, 6.193], [1.813, 1.272, 4.845], [3.416, 0.968, 2.396], [2.209, 9.244, 3.871], [1.545, 6.936, 2.223], [5.439, 4.903, 10.239], [3.513, 7.03, 4.056], [4.537, 0.229, 5.185], [4.677, 6.847, 9.053], [10.039, 10.275, 3.852], [10.027, 5.629, 8.614], [7.032, 1.155, 9.357], [5.021, 2.695, 3.742], [8.037, 8.97, 9.902], [7.379, 6.01, 2.937], [4.052, 5.582, 1.945], [3.265, 10.443, 7.575], [3.032, 4.322, 8.419], [7.225, 6.757, 8.386], [5.632, 8.887, 3.664], [2.259, 5.958, 6.457], [3.846, 2.619, 6.379], [6.71, 4.366, 5.108], [5.757, 9.591, 7.228], [1.081, 3.844, 6.392], [0.749, 10.038, 6.538], [8.079, 3.373, 10.048], [2.331, 0.918, 10.199], [2.369, 6.253, 10.408], [6.19, 4.013, 7.834], [5.131, 9.727, 9.691], [0.852, 9.735, 1.367], [3.403, 8.227, 6.414], [0.508, 7.413, 4.912], [8.098, 10.074, 6.082], [0.158, 2.949, 9.819], [2.379, 8.712, 9.17], [4.25, 4.847, 5.654]], "Sn": [[4.138, 0.481, 0.511], [9.033, 1.637, 9.42], [1.427, 0.392, 2.943], [6.515, 8.749, 5.523], [8.9, 1.36, 2.91], [5.354, 0.61, 3.369], [2.684, 10.004, 5.645], [0.256, 5.839, 6.329], [9.573, 4.675, 10.288], [4.023, 3.538, 2.238], [8.373, 4.791, 4.076], [1.811, 8.087, 0.572], [1.378, 10.307, 8.543], [9.069, 7.454, 8.922], [2.174, 2.792, 9.417], [6.082, 3.087, 9.647], [9.669, 8.913, 5.414], [0.383, 2.004, 6.154], [4.721, 7.467, 2.436], [4.915, 1.114, 7.21], [6.908, 5.519, 6.802], [4.243, 8.6, 8.237]]}}, "run_times": ["melt and quench on the learned potential PET-MAD-S 1.6 (with VASP's single points, to correct its pressure), 6 runs (96 to 104 atoms): 1,956 to 4,177 s each on 16 vCPUs (AMD EPYC, Intel Xeon).", "r²SCAN+rVV10 relaxation in VASP, 6 runs (96 to 104 atoms): 373 to 700 s each on 16 vCPUs (AMD EPYC, Intel Xeon).", "r²SCAN response to a field in VASP, 4 runs (96 to 104 atoms): 1,517 to 3,248 s each on 16 vCPUs (AMD EPYC).", "r²SCAN response to a field in VASP (again, by damped steps, as the Born charges had missed their sum rule) (104 atoms): 6,571 s on 16 vCPUs (AMD EPYC).", "r²SCAN+rVV10 force constants in VASP, 4 runs (96 to 104 atoms): 606 to 1,045 s each on 16 vCPUs (AMD EPYC, Intel Xeon).", "r²SCAN+rVV10 elastic constants in VASP, 6 runs (96 to 104 atoms): 1,143 to 2,423 s each on 16 vCPUs (AMD EPYC).", "HSE06 levels in VASP, 4 runs (96 to 104 atoms): 245 to 522 s each on 16 vCPUs (AMD EPYC).", "r²SCAN optical spectrum in VASP, 4 runs (96 to 104 atoms): 859 to 3,883 s each on 16 vCPUs (AMD EPYC, Intel Xeon)."]}